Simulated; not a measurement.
{"case": "Bi in place of Si at the interface of MoSi₂(110) on Si(001)", "method": "The results below are calculated by density functional theory, and not measured. Each follows the name of its functional. The learned potential PET-MAD relaxed 263 starting structures. From its lowest and displacements of the best, r²SCAN in our DFT code (PAW, 500 eV, Gaussian smearing of 0.1 eV) relaxed 24 to 0.02 eV/Å on a shifted 3×2 k-mesh, and gave the listed sites' values on 6×4. The slab has a dipole correction. Its two ends are held, at the distance that PET-MAD's relaxation or else the clean cell gave, unless r²SCAN's stress across it was over 0.3 GPa and so reset that. HSE06, also in our DFT code, ran on the whole cell at r²SCAN's structures. Its value is its difference from r²SCAN on 3×2, added to r²SCAN's. Taking that on 2×1 instead moves the energies and shifts that are given by up to 0.08 eV. For 2 of HSE06's sites our DFT code warned that a state with a gap or unpaired electrons might lie lower, which wasn't pursued. Band edges are the bulk crystal's in the same functional, placed in the cell by the potential at its atoms. For the lower density, only each region's lowest site, and any undistorted rival of a distorted one, were relaxed again by r²SCAN in a wider cell, with spin where they had it and values on 2×3. The meshes leave a change of under about 0.03 eV between the densities unresolved. A site has spin only where a moment is given. Nothing has spin–orbit coupling.", "check_against_measurements": "This method failed its check against measurements: r²SCAN missed 14 segregation and partition energies at silicides and germanides by 0.46 eV (root mean square), against 0.28 eV for guessing zero, though nearly all of those rest on one study each and about half weren't at equilibrium. Its shifts at the lowest site missed 22 measured changes in the effective barrier, mostly at unknown densities of dopant, by 0.26 eV, against 0.29 eV for guessing no change, and had the right sign for only 11 of the 15 that were 0.1 eV or more. No measurement tested the segregation energy from the semiconductor's interior, which site is lowest, the barriers themselves, or any value in HSE06 or at the lower density.", "numerical_checks": "In 24 cases at contacts, r²SCAN single points in VASP came within 0.08 eV of our DFT code's for one segregation energy each and any shift, and a finer k-mesh moved those by up to 0.04 eV. A longer search found no lower site for that energy but for a form of Se in Si that only a dense sheet can take. A slab thinner by a fifth moved four dopants' energies at one contact by up to 0.07 eV from the semiconductor's interior and 0.13 eV from the metal's.", "limits": "This is one ordered interface at 0 K, with one dopant atom in each cell. It has no steps, dislocations, vacancies, clusters or second phases, which can dominate a real sample, and nothing tests whether so much of the dopant would dissolve.", "interface": "Calculated figures here are r²SCAN's, unless another method is named. MoSi₂ (C11b, space group I4/mmm, with a = 3.20 and c = 7.82 Å before straining) is laid with its (110) face on Si(001), and its [1 −1 1] direction along the semiconductor's [1 1 0]. The semiconductor has r²SCAN's own lattice, and the contact is strained to fit it, by +2.3% along that direction and −1.8% across it. This orientation was picked because it fits a small cell, and needn't be the one in which a real film grows. The Si ends in a plane of 6 Si, with 2 bonds between those atoms. The next plane has 2 Si, and the one over it 10 Si and 5 Mo. At the interface, 2 Si lie off the contact's own sites, and are counted with it. The bonds from the semiconductor to the contact, up to 1.2 times the sum of the covalent radii, are 8 Si–Si of 2.41 to 2.62 Å and 6 Si–Mo of 2.50 to 2.71 Å. The slab has 29 Å of the semiconductor under 15 Å of the contact. The contact's far face is held on the strained crystal's sites, and is bare. Hydrogen closes every bond of the semiconductor's far face. The learned potential PET-MAD searched over where each crystal ends and how the two lie, with single atoms of Mo and Si added or removed, and r²SCAN relaxed 10 of its lowest structures. The lowest of those was taken. Short anneals with that potential then found no lower arrangement of the same atoms, and in r²SCAN another is only 0.15 eV higher. The search may have missed a lower structure, and kept only abrupt ones, so any mixing or further reaction of the two crystals is left out. The structure wasn't compared with a measured one.", "definitions": "The segregation energy is that of the cell with Bi on the lowest site found at the interface, less that with it on the lowest found in one side's interior, both in place of Si. It is negative where the dopant prefers the interface, which reaches from about 3.7 Å under the boundary to 3.2 Å over it. The boundary is the height at which Si, below, meets MoSi₂. The energies in sites count from that lowest site at the interface. Every cell is neutral and has one dopant, so in an interior too the dopants form a sheet. Its carriers can pass to the other side, 1 to 2 nm away, so that reference isn't a bulk crystal's at a set Fermi level. The shift is the doped cell's barrier for electrons less the clean cell's, from the electrostatic potential at the deep atoms of each side, so that it includes any band bending in the first 1 to 2 nm. The barrier for holes changes by as much the other way. A barrier lies between the Fermi level and a band edge of bulk Si, and is negative where the Fermi level is in that band. Bi was also tried in place of Mo or as an interstitial, with DFT only where the potential put that near the lowest. Sites that replace different atoms are compared at the chemical potentials that the crystals Si and MoSi₂ set.", "warnings": ["Some of these results are doubtful; see the notes after them."], "dopant_density_in_1e14_per_cm2": 1.12, "segregation_energy_eV": {"from the interior of Si": {"r2SCAN": -1.0, "HSE06": -1.04}, "from the interior of MoSi₂": {"r2SCAN": -3.33, "HSE06": -3.26}}, "electron_barrier_shift_eV": {"r2SCAN": -0.09, "HSE06": -0.07}, "lowest_site_at_the_interface": {"relaxed_in": "r2SCAN", "place": "the first atomic layer of Si", "sort": "in place of Si", "height_over_the_boundary_A": -0.5, "neighbours": "3 Si at 2.61 to 2.90 Å and 1 Mo at 2.82 Å", "replaces_atom": 144}, "partition_energy_eV": {"inside MoSi₂ less inside Si": {"r2SCAN": 2.33, "HSE06": 2.22}}, "barriers_eV": {"r2SCAN": {"clean": {"for electrons": 0.61, "for holes": 0.17}, "doped": {"for electrons": 0.52, "for holes": 0.26}}, "HSE06": {"clean": {"for electrons": 0.82, "for holes": 0.33}, "doped": {"for electrons": 0.75, "for holes": 0.4}}}, "at_a_lower_density_in_r2SCAN": {"dopant_density_in_1e14_per_cm2": 0.56, "segregation_energy_eV": {"from the interior of Si": -0.91, "from the interior of MoSi₂": -3.29}, "electron_barrier_shift_eV": -0.05, "neighbours_at_the_interface": "3 Si at 2.62 to 2.89 Å and 1 Mo at 2.81 Å"}, "sites": [{"relaxed_in": "r2SCAN", "place": "the interior of Si", "sort": "in place of Si", "height_over_the_boundary_A": -15.2, "neighbours": "4 Si at 2.63 to 2.64 Å", "replaces_atom": 63, "counts_as_the_interface": false, "energy_eV": {"r2SCAN": 1.0, "HSE06": 1.04}, "raises_the_upper_ends_levels_against_the_lowers_by_eV": {"r2SCAN": 0.7}}, {"relaxed_in": "r2SCAN", "place": "the seventh atomic layer of Si", "sort": "in place of Si", "height_over_the_boundary_A": -8.4, "neighbours": "4 Si at 2.62 to 2.64 Å", "replaces_atom": 84, "counts_as_the_interface": false, "energy_eV": {"r2SCAN": 0.8}, "raises_the_upper_ends_levels_against_the_lowers_by_eV": {"r2SCAN": 0.64}}, {"relaxed_in": "r2SCAN", "place": "the third atomic layer of Si", "sort": "in place of Si", "height_over_the_boundary_A": -2.9, "neighbours": "4 Si at 2.61 to 2.76 Å", "replaces_atom": 124, "counts_as_the_interface": true, "energy_eV": {"r2SCAN": 0.05, "HSE06": -0.05}, "electron_barrier_shift_eV": {"r2SCAN": -0.25, "HSE06": -0.25}}, {"relaxed_in": "r2SCAN", "place": "the third atomic layer of Si", "sort": "in place of Si", "height_over_the_boundary_A": -2.9, "neighbours": "4 Si at 2.62 to 2.71 Å", "replaces_atom": 142, "counts_as_the_interface": true, "energy_eV": {"r2SCAN": 0.17}, "electron_barrier_shift_eV": {"r2SCAN": -0.24}}, {"relaxed_in": "r2SCAN", "place": "the second atomic layer of Si", "sort": "in place of Si", "height_over_the_boundary_A": -1.6, "neighbours": "4 Si at 2.61 to 2.70 Å", "replaces_atom": 119, "counts_as_the_interface": true, "energy_eV": {"r2SCAN": 0.13}, "electron_barrier_shift_eV": {"r2SCAN": -0.13}}, {"relaxed_in": "r2SCAN", "place": "the first atomic layer of Si", "sort": "in place of Si", "height_over_the_boundary_A": -0.5, "neighbours": "3 Si at 2.61 to 2.90 Å and 1 Mo at 2.82 Å", "replaces_atom": 144, "counts_as_the_interface": true, "energy_eV": {"r2SCAN": 0.0, "HSE06": 0.0}, "electron_barrier_shift_eV": {"r2SCAN": -0.09, "HSE06": -0.07}}, {"relaxed_in": "r2SCAN", "place": "the interior of MoSi₂", "sort": "in place of Si", "height_over_the_boundary_A": 8.8, "neighbours": "5 Si at 2.65 to 2.78 Å and 5 Mo at 2.66 to 2.74 Å", "replaces_atom": 192, "counts_as_the_interface": false, "energy_eV": {"r2SCAN": 3.33, "HSE06": 3.26}}], "change_in_an_electrons_potential_energy": {"about": "In r²SCAN, with the dopant on that lowest site: the median over the other atoms in slices of 4 Å, against the deep atoms of Si.", "height_over_the_boundary_A": [-29, -26, -22, -18, -14, -10, -6, -2, 2, 5, 10, 14], "eV": [0.0, 0.0, 0.0, 0.0, 0.0, 0.0, 0.0, 0.0, 0.07, 0.06, 0.08, 0.1]}, "structures": {"about": "Cartesian positions in Å, both relaxed in r²SCAN. The doped one has the lowest site at the interface, and began from PET-MAD's relaxed structure. Atoms count from 1.", "cell": [[-7.6993, 0.0, 0.0], [-3.8496, -11.5489, 0.0], [0.0, 0.0, 58.7172]], "boundary_z": 36.64, "held_atoms": [1, 2, 9, 10, 17, 18, 25, 26, 33, 34, 41, 42, 49, 50, 51, 52, 53, 54, 55, 56, 57, 58, 59, 60, 198, 199, 200, 201, 202, 203, 210, 211, 212, 213, 214, 215, 222, 223, 224, 225, 226, 227, 234, 235, 236, 237, 238, 239, 246, 247, 248, 249, 250, 251], "clean": ["Si -3.856 -9.312 7.873", "Si -5.780 -1.961 9.158", "Si -5.780 -0.032 10.518", "Si -3.855 -3.843 11.878", "Si -3.855 -1.918 13.239", "Si -1.930 -5.771 14.599", "Si -1.930 -3.846 15.961", "Si -7.704 -7.695 17.320", "Si -3.856 -5.462 7.873", "Si -9.630 -9.660 9.159", "Si -9.630 -7.731 10.518", "Si -7.705 -11.543 11.878", "Si -7.705 -9.618 13.238", "Si -1.930 -1.921 14.600", "Si -5.779 -11.545 15.961", "Si -7.704 -3.846 17.322", "Si -7.705 -9.312 7.873", "Si -1.931 -1.961 9.158", "Si -1.931 -0.032 10.518", "Si -7.705 -3.843 11.878", "Si -7.705 -1.918 13.239", "Si -5.780 -5.771 14.599", "Si -5.780 -3.846 15.961", "Si -3.855 -7.696 17.321", "Si -7.705 -5.462 7.873", "Si -5.781 -9.660 9.159", "Si -5.780 -7.731 10.518", "Si -3.855 -11.543 11.878", "Si -3.855 -9.618 13.238", "Si -5.780 -1.921 14.600", "Si -9.629 -11.545 15.961", "Si -3.855 -3.846 17.322", "Si -7.705 -1.613 7.873", "Si -5.780 -5.810 9.159", "Si -5.780 -3.881 10.518", "Si -3.855 -7.693 11.878", "Si -3.855 -5.768 13.238", "Si -9.629 -9.621 14.599", "Si -9.630 -7.696 15.960", "Si -7.704 -11.544 17.322", "Si -3.856 -1.613 7.873", "Si -9.630 -5.810 9.159", "Si -1.930 -3.881 10.518", "Si -7.705 -7.693 11.878", "Si -7.705 -5.768 13.238", "Si -5.780 -9.621 14.599", "Si -5.780 -7.696 15.959", "Si -3.854 -11.544 17.322", "H -3.856 -7.839 7.670", "H -3.856 -9.879 6.500", "H -3.855 -6.029 6.500", "H -3.856 -3.989 7.670", "H -7.705 -7.839 7.670", "H -7.705 -9.879 6.500", "H -7.705 -3.989 7.671", "H -7.705 -6.029 6.500", "H -7.705 -0.140 7.669", "H -7.705 -2.180 6.500", "H -3.856 -0.140 7.670", "H -3.856 -2.179 6.500", "Si -7.704 -5.772 18.683", "Si -5.779 -9.619 20.045", "Si -5.778 -7.695 21.409", "Si -3.854 -11.541 22.764", "Si -3.854 -9.621 24.134", "Si -5.785 -1.925 25.479", "Si -5.780 -0.010 26.845", "Si -3.849 -3.821 28.200", "Si -7.704 -1.921 18.682", "Si -5.779 -5.772 20.044", "Si -5.779 -3.847 21.402", "Si -3.854 -7.694 22.774", "Si -3.852 -5.767 24.134", "Si -9.625 -9.623 25.494", "Si -9.617 -7.693 26.849", "Si -3.863 -0.011 28.216", "Si -3.855 -5.772 18.683", "Si -9.629 -9.618 20.045", "Si -9.629 -7.695 21.410", "Si -7.705 -11.545 22.766", "Si -7.702 -9.623 24.131", "Si -1.932 -1.921 25.478", "Si -1.936 -0.008 26.852", "Si -7.713 -3.837 28.231", "Si -3.854 -1.920 18.682", "Si -1.930 -5.773 20.044", "Si -1.930 -3.847 21.402", "Si -7.702 -7.695 22.771", "Si -7.700 -5.766 24.128", "Si -5.780 -9.624 25.497", "Si -5.778 -7.690 26.848", "Si -0.005 -0.020 28.202", "Si -7.704 -9.618 18.683", "Si -1.929 -1.920 20.044", "Si -5.780 -11.544 21.404", "Si -7.704 -3.845 22.762", "Si -7.707 -1.919 24.118", "Si -5.779 -5.762 25.495", "Si -5.787 -3.834 26.859", "Si -3.848 -7.688 28.197", "Si -3.854 -9.619 18.683", "Si -5.779 -1.920 20.044", "Si -9.629 -11.543 21.404", "Si -3.854 -3.849 22.763", "Si -3.858 -1.925 24.121", "Si -1.922 -5.766 25.491", "Si -1.924 -3.835 26.847", "Si -7.695 -7.692 28.221", "Si -3.836 -1.923 29.603", "Si -1.973 -5.756 30.933", "Si -1.922 -3.853 32.334", "Si -7.795 -7.653 33.459", "Si -7.775 -5.882 34.981", "Si -6.288 -8.710 36.560", "Si -7.705 -9.632 29.564", "Si -1.915 -1.905 30.991", "Si -5.693 -11.505 32.349", "Si -7.692 -3.898 33.704", "Si -7.542 -2.010 35.078", "Si -5.976 -6.318 36.410", "Si -7.694 -1.919 29.611", "Si -5.763 -5.743 30.910", "Si -5.752 -3.871 32.350", "Si -4.010 -7.735 33.654", "Si -3.949 -5.806 35.091", "Si -9.625 -8.876 36.279", "Si -3.852 -9.633 29.526", "Si -5.756 -1.939 30.973", "Si -9.564 -11.528 32.285", "Si -3.821 -3.825 33.734", "Si -3.722 -1.792 35.027", "Si -9.705 -6.485 36.242", "Si -3.859 -5.746 29.537", "Si -9.650 -9.627 30.901", "Si -9.777 -7.708 32.252", "Si -7.647 -11.451 33.667", "Si -7.757 -9.443 34.928", "Si -1.781 -1.751 36.389", "Si -7.719 -5.766 29.590", "Si -5.757 -9.648 30.892", "Si -5.836 -7.704 32.189", "Si -7.574 -0.044 33.706", "Si -3.810 -9.670 35.106", "Si -5.587 -1.819 36.459", "Si -7.582 -3.050 38.649", "Mo -10.034 -7.574 38.612", "Si -8.727 -5.231 38.451", "Si -1.766 -1.847 40.937", "Mo -4.283 -6.435 40.936", "Si -3.026 -4.115 40.914", "Si -3.675 -0.670 43.191", "Mo -6.232 -5.285 43.190", "Si -4.949 -2.950 43.187", "Si -3.536 -5.362 38.739", "Mo -6.191 -9.890 38.767", "Si -4.864 -7.569 38.569", "Si -5.599 -4.145 40.949", "Mo -8.162 -8.740 40.895", "Si -6.857 -6.423 40.871", "Si -7.522 -2.990 43.167", "Mo -10.075 -7.588 43.182", "Si -8.795 -5.267 43.167", "Si -3.630 -9.902 38.716", "Mo -2.417 -2.957 38.682", "Si -1.130 -0.745 38.779", "Si -5.584 -8.735 40.898", "Mo -4.311 -1.810 40.958", "Si -6.887 -11.038 40.931", "Si -7.519 -7.608 43.149", "Mo -6.235 -0.658 43.192", "Si -8.792 -9.876 43.158", "Si -7.470 -7.570 38.577", "Mo -6.272 -0.667 38.702", "Si -8.763 -9.938 38.477", "Si -9.408 -6.447 40.850", "Mo -4.311 -11.044 40.942", "Si -3.007 -8.715 40.914", "Si -3.665 -5.300 43.170", "Mo -6.231 -9.895 43.188", "Si -4.942 -7.570 43.176", "Si -3.705 -0.643 38.687", "Mo -6.192 -5.267 38.728", "Si -5.084 -2.856 38.810", "Si -9.449 -11.054 40.876", "Mo -8.165 -4.115 40.942", "Si -6.892 -1.793 40.904", "Si -3.665 -9.913 43.171", "Mo -2.387 -2.968 43.197", "Si -1.095 -0.643 43.184", "Si -4.937 -10.931 36.826", "Si -4.473 -4.067 36.985", "Si -9.444 -11.068 45.432", "Mo -8.157 -4.126 45.445", "Si -6.870 -1.796 45.433", "Si -3.668 -9.914 47.696", "Mo -2.382 -2.969 47.702", "Si -1.094 -0.642 47.696", "Si -5.594 -8.762 49.956", "Mo -4.307 -1.814 49.956", "Si -6.870 -11.035 49.956", "Si -7.518 -7.607 52.217", "Mo -6.231 -0.659 52.217", "Si -8.794 -9.880 52.217", "Si -1.745 -1.833 45.438", "Mo -4.306 -6.435 45.447", "Si -3.021 -4.109 45.437", "Si -3.670 -0.676 47.697", "Mo -6.232 -5.280 47.701", "Si -4.945 -2.953 47.697", "Si -9.443 -11.072 49.956", "Mo -8.156 -4.124 49.956", "Si -6.870 -1.796 49.956", "Si -3.668 -9.917 52.217", "Mo -2.382 -2.969 52.217", "Si -1.095 -0.641 52.217", "Si -9.442 -6.452 45.432", "Mo -4.308 -11.051 45.446", "Si -3.017 -8.724 45.429", "Si -3.669 -5.297 47.697", "Mo -6.232 -9.898 47.702", "Si -4.944 -7.572 47.696", "Si -5.594 -4.143 49.956", "Mo -8.156 -8.744 49.956", "Si -6.870 -6.415 49.956", "Si -7.518 -2.988 52.217", "Mo -10.081 -7.589 52.217", "Si -8.794 -5.261 52.217", "Si -5.596 -4.145 45.436", "Mo -8.155 -8.744 45.442", "Si -6.871 -6.419 45.432", "Si -7.519 -2.987 47.696", "Mo -10.081 -7.589 47.701", "Si -8.794 -5.263 47.695", "Si -1.744 -1.833 49.956", "Mo -4.307 -6.434 49.956", "Si -3.020 -4.106 49.956", "Si -3.668 -0.678 52.217", "Mo -6.231 -5.279 52.217", "Si -4.944 -2.951 52.217", "Si -5.593 -8.759 45.435", "Mo -4.308 -1.815 45.451", "Si -6.869 -11.033 45.438", "Si -7.519 -7.606 47.695", "Mo -6.232 -0.659 47.701", "Si -8.794 -9.881 47.695", "Si -9.443 -6.452 49.956", "Mo -4.307 -11.053 49.956", "Si -3.020 -8.725 49.956", "Si -3.668 -5.297 52.217", "Mo -6.231 -9.899 52.217", "Si -4.944 -7.570 52.217"], "doped": ["Si -3.856 -9.312 7.737", "Si -5.780 -1.961 9.022", "Si -5.785 -0.030 10.381", "Si -3.862 -3.837 11.742", "Si -3.865 -1.910 13.103", "Si -1.942 -5.759 14.463", "Si -1.946 -3.833 15.824", "Si -7.721 -7.678 17.185", "Si -3.856 -5.462 7.737", "Si -9.630 -9.660 9.022", "Si -9.635 -7.729 10.381", "Si -7.711 -11.536 11.742", "Si -7.715 -9.610 13.101", "Si -1.942 -1.909 14.464", "Si -5.795 -11.531 15.824", "Si -7.722 -3.829 17.186", "Si -7.705 -9.312 7.737", "Si -1.931 -1.961 9.022", "Si -1.936 -0.030 10.381", "Si -7.711 -3.837 11.742", "Si -7.715 -1.910 13.103", "Si -5.791 -5.759 14.463", "Si -5.795 -3.833 15.825", "Si -3.872 -7.678 17.185", "Si -7.705 -5.462 7.737", "Si -5.781 -9.660 9.022", "Si -5.785 -7.729 10.381", "Si -3.862 -11.536 11.741", "Si -3.865 -9.610 13.101", "Si -5.791 -1.909 14.464", "Si -9.645 -11.531 15.824", "Si -3.872 -3.829 17.186", "Si -7.705 -1.613 7.736", "Si -5.780 -5.810 9.022", "Si -5.785 -3.880 10.382", "Si -3.862 -7.686 11.741", "Si -3.865 -5.760 13.102", "Si -9.641 -9.608 14.463", "Si -9.645 -7.682 15.824", "Si -7.721 -11.526 17.186", "Si -3.856 -1.613 7.737", "Si -9.630 -5.810 9.022", "Si -1.936 -3.880 10.382", "Si -7.711 -7.686 11.741", "Si -7.715 -5.760 13.102", "Si -5.791 -9.608 14.462", "Si -5.795 -7.682 15.824", "Si -3.872 -11.526 17.186", "H -3.856 -7.839 7.534", "H -3.856 -9.879 6.364", "H -3.855 -6.029 6.364", "H -3.856 -3.989 7.534", "H -7.705 -7.839 7.534", "H -7.705 -9.879 6.364", "H -7.705 -3.989 7.534", "H -7.705 -6.029 6.364", "H -7.705 -0.140 7.533", "H -7.705 -2.180 6.364", "H -3.856 -0.140 7.534", "H -3.856 -2.179 6.364", "Si -7.725 -5.753 18.547", "Si -5.802 -9.595 19.910", "Si -5.805 -7.670 21.274", "Si -3.881 -11.514 22.628", "Si -3.884 -9.594 23.997", "Si -5.816 -1.891 25.344", "Si -5.816 0.025 26.712", "Si -3.891 -3.783 28.079", "Si -7.725 -1.902 18.545", "Si -5.802 -5.749 19.909", "Si -5.805 -3.820 21.265", "Si -3.882 -7.666 22.639", "Si -3.886 -5.734 23.995", "Si -9.658 -9.591 25.358", "Si -9.655 -7.649 26.699", "Si -3.902 0.029 28.087", "Si -3.876 -5.753 18.547", "Si -9.651 -9.594 19.910", "Si -9.655 -7.670 21.276", "Si -7.733 -11.518 22.628", "Si -7.734 -9.596 23.993", "Si -1.965 -1.885 25.348", "Si -1.971 0.027 26.725", "Si -7.748 -3.794 28.095", "Si -3.875 -1.901 18.545", "Si -1.952 -5.750 19.909", "Si -1.956 -3.822 21.266", "Si -7.730 -7.666 22.638", "Si -7.732 -5.732 23.991", "Si -5.812 -9.597 25.358", "Si -5.816 -7.663 26.704", "Si -0.038 0.020 28.077", "Si -7.725 -9.599 18.548", "Si -1.952 -1.897 19.906", "Si -5.806 -11.520 21.268", "Si -7.731 -3.815 22.625", "Si -7.739 -1.889 23.986", "Si -5.812 -5.728 25.360", "Si -5.822 -3.798 26.725", "Si -3.883 -7.651 28.046", "Si -3.876 -9.600 18.548", "Si -5.801 -1.897 19.905", "Si -9.655 -11.520 21.266", "Si -3.882 -3.817 22.626", "Si -3.888 -1.893 23.987", "Si -1.958 -5.722 25.351", "Si -1.965 -3.796 26.719", "Si -7.738 -7.650 28.069", "Si -3.888 -1.879 29.483", "Si -2.001 -5.751 30.766", "Si -1.961 -3.858 32.154", "Si -7.815 -7.637 33.389", "Si -7.785 -5.861 34.911", "Si -6.096 -8.784 36.396", "Si -7.765 -9.580 29.419", "Si -1.962 -1.864 30.860", "Si -5.777 -11.404 32.143", "Si -7.750 -3.928 33.536", "Si -7.890 -1.955 34.749", "Si -5.991 -6.321 36.352", "Si -7.735 -1.881 29.487", "Si -5.805 -5.704 30.782", "Si -5.777 -3.833 32.231", "Si -4.033 -7.655 33.516", "Si -3.966 -5.783 35.029", "Si -9.700 -8.836 36.200", "Si -3.881 -9.581 29.389", "Si -5.808 -1.888 30.870", "Si -9.650 -11.476 32.199", "Si -3.819 -3.844 33.601", "Si -3.497 -1.763 34.738", "Si -9.714 -6.458 36.187", "Si -3.904 -5.723 29.400", "Si -9.692 -9.581 30.790", "Si -9.787 -7.661 32.146", "Si -7.682 -11.356 33.521", "Si -7.782 -9.413 34.899", "Si -1.818 -1.790 36.401", "Si -7.747 -5.727 29.439", "Si -5.809 -9.556 30.715", "Si -5.874 -7.653 32.075", "Si -7.730 0.104 33.564", "Si -3.967 -9.541 35.057", "Bi -5.676 -1.650 36.163", "Si -7.560 -3.056 38.672", "Mo -10.006 -7.606 38.581", "Si -8.705 -5.239 38.405", "Si -1.761 -1.863 40.949", "Mo -4.269 -6.446 40.918", "Si -3.014 -4.129 40.909", "Si -3.666 -0.676 43.194", "Mo -6.223 -5.296 43.183", "Si -4.941 -2.960 43.191", "Si -3.499 -5.401 38.719", "Mo -6.183 -9.883 38.724", "Si -4.857 -7.585 38.547", "Si -5.589 -4.161 40.946", "Mo -8.148 -8.749 40.895", "Si -6.849 -6.433 40.867", "Si -7.516 -3.001 43.170", "Mo -10.068 -7.595 43.176", "Si -8.788 -5.276 43.168", "Si -3.600 -9.892 38.697", "Mo -2.399 -2.961 38.677", "Si -1.126 -0.763 38.825", "Si -5.572 -8.747 40.878", "Mo -4.300 -1.817 40.965", "Si -6.870 -11.039 40.923", "Si -7.509 -7.615 43.148", "Mo -6.227 -0.663 43.189", "Si -8.782 -9.881 43.163", "Si -7.445 -7.598 38.592", "Mo -6.270 -0.663 38.737", "Si -8.736 -9.926 38.502", "Si -9.395 -6.459 40.841", "Mo -4.299 -11.047 40.933", "Si -2.994 -8.722 40.911", "Si -3.657 -5.311 43.167", "Mo -6.221 -9.901 43.183", "Si -4.933 -7.578 43.171", "Si -3.694 -0.648 38.718", "Mo -6.180 -5.286 38.712", "Si -5.061 -2.886 38.843", "Si -9.435 -11.055 40.890", "Mo -8.155 -4.128 40.939", "Si -6.884 -1.807 40.923", "Si -3.658 -9.918 43.174", "Mo -2.381 -2.978 43.197", "Si -1.087 -0.647 43.185", "Si -4.808 -11.029 36.875", "Si -4.452 -4.130 37.018", "Si -9.438 -11.073 45.435", "Mo -8.152 -4.132 45.443", "Si -6.865 -1.801 45.435", "Si -3.666 -9.917 47.696", "Mo -2.379 -2.972 47.700", "Si -1.092 -0.644 47.697", "Si -5.594 -8.762 49.956", "Mo -4.307 -1.814 49.956", "Si -6.870 -11.035 49.956", "Si -7.518 -7.607 52.217", "Mo -6.231 -0.659 52.217", "Si -8.794 -9.880 52.217", "Si -1.740 -1.838 45.439", "Mo -4.301 -6.440 45.443", "Si -3.016 -4.115 45.439", "Si -3.667 -0.678 47.698", "Mo -6.229 -5.283 47.700", "Si -4.943 -2.956 47.699", "Si -9.443 -11.072 49.956", "Mo -8.156 -4.124 49.956", "Si -6.870 -1.796 49.956", "Si -3.668 -9.917 52.217", "Mo -2.382 -2.969 52.217", "Si -1.095 -0.641 52.217", "Si -9.437 -6.458 45.432", "Mo -4.302 -11.056 45.444", "Si -3.012 -8.727 45.429", "Si -3.667 -5.300 47.698", "Mo -6.229 -9.900 47.700", "Si -4.941 -7.574 47.696", "Si -5.594 -4.143 49.956", "Mo -8.156 -8.744 49.956", "Si -6.870 -6.415 49.956", "Si -7.518 -2.988 52.217", "Mo -10.081 -7.589 52.217", "Si -8.794 -5.260 52.217", "Si -5.591 -4.151 45.437", "Mo -8.150 -8.748 45.440", "Si -6.865 -6.425 45.431", "Si -7.517 -2.990 47.697", "Mo -10.078 -7.591 47.700", "Si -8.791 -5.265 47.696", "Si -1.744 -1.833 49.956", "Mo -4.307 -6.434 49.956", "Si -3.020 -4.106 49.956", "Si -3.668 -0.678 52.217", "Mo -6.231 -5.279 52.217", "Si -4.944 -2.951 52.217", "Si -5.588 -8.764 45.434", "Mo -4.304 -1.819 45.449", "Si -6.863 -11.036 45.438", "Si -7.516 -7.609 47.696", "Mo -6.229 -0.661 47.700", "Si -8.791 -9.882 47.695", "Si -9.443 -6.452 49.956", "Mo -4.307 -11.053 49.956", "Si -3.020 -8.725 49.956", "Si -3.668 -5.297 52.217", "Mo -6.231 -9.898 52.217", "Si -4.944 -7.570 52.217"]}, "notes_on_the_results": {"warnings": ["In r²SCAN a site in the third atomic layer of Si is only 0.05 eV over the interface's lowest and gives a shift of −0.25 eV, so the shift hangs on which is taken.", "In r²SCAN a site about halfway to the interior of Si differs from the like site there by −0.20 eV, so that reference depends on its depth or its neighbours."]}, "run_times": ["r²SCAN relaxation in our DFT code, 31 runs (251 to 252 atoms): 340 to 835 s each on 16 vCPUs (AMD EPYC, Intel Xeon).", "search of the dopant's sites with the learned potential PET-MAD (251 atoms): 1,609 s on 16 vCPUs (AMD EPYC).", "r²SCAN single point in our DFT code, 14 runs (2 to 251 atoms): 3 to 591 s each on 16 vCPUs (AMD EPYC).", "r²SCAN single point in our DFT code, 13 runs (251 to 502 atoms): 211 to 834 s each on 32 vCPUs (AMD EPYC).", "run in our DFT code that needed a larger machine (251 atoms): 360 s on 16 vCPUs (AMD EPYC).", "HSE06 single point in our DFT code, 10 runs (251 atoms): 138 to 527 s each on 32 vCPUs (AMD EPYC).", "r²SCAN relaxation in our DFT code, 4 runs (502 atoms): 724 to 1,285 s each on 32 vCPUs (AMD EPYC).", "r²SCAN band edges of a bulk crystal in our DFT code, 2 runs (2 atoms): 5 s each on 16 vCPUs (AMD EPYC).", "HSE06 band edges of a bulk crystal in our DFT code (2 atoms): 7 s on 16 vCPUs (AMD EPYC)."]}